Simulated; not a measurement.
{"formula": "Hf3C2", "space_group": "Fddd", "property": "plasma frequency and Fermi velocity", "method": {"name": "r²SCAN", "program": "The DFT code and BoltzTraP2 26.3.1", "known_error": "In our tests on 28 metals, its plasma frequencies missed the measured ones by 13% in the median and were mostly too high, most of all in the magnets Fe and FeSn, at 1.7 and 2.6 times the measured."}, "notes": ["BoltzTraP2 interpolated the bands from 2325 irreducible k-points. The sums over the Fermi surface are at 300 K, without spin–orbit coupling. The plasma frequency is Drude's, unscreened. All electrons are taken to have one mean free path λ, which isn't calculated. Correlations that make electrons heavier are left out."], "structure": {"origin_choice": 2, "cell": {"a": 6.529, "b": 9.309, "c": 19.644}, "sites": [["Hf", "16e", 0.3658, 0.125, 0.125], ["Hf", "32h", 0.119, 0.3659, 0.2054], ["C", "16g", 0.125, 0.125, 0.0421], ["C", "16g", 0.125, 0.125, 0.375]], "relaxed_in": "r²SCAN", "starting_structure": "a calculated one from the Alexandria database"}, "values": {"plasma_frequency_eV": 2.77, "rms_fermi_velocity_1e5_m_per_s": 4.03, "resistivity_times_mean_free_path_1e-16_ohm_m2": 27.1, "lowest_plasma_frequency_eV": 2.4, "highest_plasma_frequency_eV": 3.39, "resistivity_times_mean_free_path_along_best_axis_1e-16_ohm_m2": 19.2, "resistivity_times_mean_free_path_along_worst_axis_1e-16_ohm_m2": 37.7}, "ground_state": {"method": "r²SCAN", "program": "dft", "energy_above_hull_meV_per_atom": 0, "magnetic_order": "none"}, "notes_on_the_results": {"notes": ["The plasma frequency is 3.39 eV along b, 2.41 along c and 2.40 along a, with a root mean square of 2.77. On their own k-mesh, these sums have 0.27 states per eV and atom at the Fermi level.", "The resistivity times λ is 19.2 × 10⁻¹⁶ Ω m² along b, 31.1 along a and 37.7 along c, with a harmonic mean of 27.1."]}, "run_times": {"this_property": ["r²SCAN single point with band energies, 10 runs (20 atoms, 144 k-points): from 21 s (bands at 54 k-points) to 3.6 min (bands at 1,162 k-points) on 16 vCPUs, summing to 14 min.", "BoltzTraP2, band interpolation and Boltzmann transport, 5 runs (20 atoms, 7 bands): from 3 s (54 irreducible k-points) to 29 s (2,325 irreducible k-points) on 4 vCPUs (AMD EPYC), summing to 43 s.", "Together these used 3.8 vCPU-hours."]}}